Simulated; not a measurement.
{"formula": "Nb12PtAl3", "space_group": "Pmmm", "property": "Bader charges", "method": {"name": "r²SCAN, with Bader's analysis of the density", "program": "our DFT code", "known_error": "In our tests on over 100 crystals, our DFT code's and VASP's mean charges of an element differed by 0.01 e in the median, and by about 0.3 e at most, in perchlorates, where our DFT code's match a calculation with all the electrons."}, "notes": ["Sites are numbered by element in the order of the structure's list, and are given only where an element's atoms differ by 0.05 e or more.", "A Bader charge is not an oxidation state: in a salt it's usually smaller, and in an alloy it also counts how the atoms share the space.", "Our own script averages the atoms' charges, and gives any maximum of the density on a bond between two like atoms of a non-metal or metalloid to those atoms.", "Electrons between the atoms, as in an electride, count as an atom's unless the density has a maximum there.", "The values leave out spin–orbit coupling."], "values": {"mean_charges_e": {"Nb": 0.23, "Pt": -2.07, "Al": -0.23}, "charges_of_unlike_sites_e": {"Nb1": 0.39, "Nb2": 0.09, "Nb3": 0.36, "Nb4": 0.13, "Nb5": 0.21, "Al1": -0.31, "Al2": -0.19}, "mean_basin_volumes_Å3": {"Nb": 17.4, "Pt": 23.1, "Al": 15.4}}, "structure": {"cell": {"a": 5.163, "b": 5.182, "c": 10.387}, "sites": [["Nb", "2m", 0, 0.2523, 0], ["Nb", "2n", 0, 0.2444, 0.5], ["Nb", "2s", 0.5, 0, 0.1199], ["Nb", "2s", 0.5, 0, 0.3709], ["Nb", "4x", 0.2495, 0.5, 0.249], ["Pt", "1f", 0.5, 0.5, 0], ["Al", "1h", 0.5, 0.5, 0.5], ["Al", "2q", 0, 0, 0.2516]], "relaxed_in": "r²SCAN", "starting_structure": "a calculated one from the Alexandria database"}, "ground_state": {"method": "r²SCAN", "program": "our DFT code", "energy_above_hull_meV_per_atom": 16, "magnetic_order": "none"}, "run_times": {"this_property": ["Our DFT code, r²SCAN single point with Bader charges (16 atoms, 320 k-points): 18 s on 16 vCPUs (AMD EPYC)."]}}